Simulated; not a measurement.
{"formula": "SrIr2CuGa4", "space_group": "R-3m", "property": "optical response and colour of a metal", "method": {"name": "r²SCAN", "program": "dft", "known_error": "In our tests on 21 metals, its reflectance near 633 nm missed the measured one by 4 percentage points in the median, but by 19 to 28 in copper, TiN and AuAl₂, and in an earlier test by 38 in VN."}, "notes": ["The spectrum is that of independent particles, without local fields or spin–orbit coupling. The free electrons' damping isn't calculated, but taken as 0.1 eV. The transitions between bands are smeared by 0.1 eV, and their lifetimes, which would smooth peaks and dips, are left out.", "A reflectance is a flat surface's at normal incidence, and the colour is that of its mirror reflection in daylight. They and ε are means over polarisations. The film is free-standing and has that mean ε, and the sunlight is AM1.5G. The sphere is far smaller than the wavelength, and a value for a range is a mean over photon energy.", "The lowest plasmon is taken as the first energy at which ε₁ rises through zero with an ε₂ under 2, or under 5 if that zero is sharp. The strongest peak of energy loss can lie far higher. Over 8 eV ε₁ often grazes zero, so the plasmon can be many eV wide, and another zero could have counted. Its energy hasn't been tested against measurement."], "values": {"unscreened_plasma_energy_of_free_electrons_eV": 4.88, "least_unscreened_plasma_energy_over_polarisations_eV": 2.19, "polarisation_of_plasmon_and_onset": "across c", "lowest_plasmon_eV": 14.51, "interband_onset_eV": null, "reflectance_percent": {"450 nm": 46, "550 nm": 52, "633 nm": 60, "650 nm": 60}, "permittivity_at_633_nm": {"ε1": -6.5, "ε2": 14}, "interband_ε2": {"0.5 eV": 64, "0.75 eV": 44, "1 eV": 34, "1.25 eV": 26, "1.5 eV": 19, "2 eV": 13, "3 eV": 9.1, "5 eV": 6.3}, "plasmonic_quality_−ε1/ε2_at_633_nm": 0.45, "colour_CIELAB": {"L*": 78, "a*": 2, "b*": 7, "C*": 7}, "sunlight_absorbed_by_an_opaque_piece_percent": 38, "daylight_through_a_10_nm_film_percent": 34, "width_of_hyperbolic_range_eV": 0.0, "absorption_of_a_small_sphere_in_water_um2_per_um3": {"400 to 700 nm": 23, "700 to 1350 nm": 4.9}, "mean_interband_ε2_from_800_to_2500_nm": 35}, "structure": {"cell": {"a": 4.238, "c": 27.689}, "sites": [["Sr", "3a", 0, 0, 0], ["Ir", "6c", 0, 0, 0.2249], ["Cu", "3b", 0, 0, 0.5], ["Ga", "6c", 0, 0, 0.1322], ["Ga", "6c", 0, 0, 0.4076]], "relaxed_in": "r²SCAN", "starting_structure": "a calculated one from the Alexandria database"}, "ground_state": {"method": "r²SCAN", "program": "dft", "energy_above_hull_meV_per_atom": 103, "magnetic_order": "none"}, "notes_on_the_results": {"notes": ["The free electrons' plasma energy is 4.88 eV (5.8 across c and 2.2 along c). The plasmon is given for light polarised across c, where the crystal conducts best. That polarisation's ε₁ first rises through zero at 4.24 eV, but with an ε₂ of 5.6 that is too damped to count as a plasmon. The lowest zero that is sharp, or has little loss, is the plasmon at 14.51 eV.", "Up to 8 eV, the mean ε₂ of the transitions between bands has local peaks of 64 at 0.5 eV and 8.6 at 6.8 eV. For light polarised across c, the ε₂ of the transitions between bands is already over 1 at 0.3 eV, the lowest energy that is looked at, so no onset is given. A clear window, in which it stays under 1 just above the plasmon, is looked for only where the plasmon lies under 5 eV.", "At 633 nm, depending on the polarisation, it reflects 62% across c and 57% along c, a contrast of 5 points.", "The absorption of a small sphere of it in water has no strong, clear peak between 0.5 and 5 eV, but rises to 51 μm² per μm³ by 5 eV. The sphere's plasmon needs ε₁ near −3.5 and a small ε₂.", "From 2.79 eV to 4.23 eV, ε₁ is negative for one polarisation and positive for another, and that is the widest of several such stretches. But to count as hyperbolic it has to be larger in size than ε₂ in both, and no such range is 0.05 eV wide. Within that stretch it comes nearest at 3.34 eV, where ε is −3.6 + 7.7i across c and 2.7 + 5.8i along c."]}, "run_times": {"this_property": ["r²SCAN single point with independent-particle optics (8 atoms, 400 k-points, 117 bands, k·p interpolation between the k-points): 73 s on 4 vCPUs (Intel Xeon)."]}}